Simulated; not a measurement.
{"formula": "Co2FeGa", "space_group": "P4/mmm", "property": "Bader charges", "method": {"name": "r²SCAN, with Bader's analysis of the density", "program": "our DFT code", "known_error": "In our tests on over 100 crystals, our DFT code's and VASP's mean charges of an element differed by 0.01 e in the median, and by about 0.3 e at most, in perchlorates, where our DFT code's match a calculation with all the electrons."}, "notes": ["A Bader charge is not an oxidation state: in a salt it's usually smaller, and in an alloy it also counts how the atoms share the space.", "Our own script averages the atoms' charges, and gives any maximum of the density on a bond between two like atoms of a non-metal or metalloid to those atoms.", "Electrons between the atoms, as in an electride, count as an atom's unless the density has a maximum there.", "The remaining notes are on the crystal's structure and ground state.", "r²SCAN puts the magnetic metals Cr, Fe and Co too low in energy beside many of their compounds, so one that has been made can seem unstable, most of all where that element is among its competing phases.", "r²SCAN can give a metal moments that are too large, or that the real one lacks, and can choose the wrong order."], "values": {"mean_charges_e": {"Co": -0.27, "Fe": 0.34, "Ga": 0.2}, "mean_basin_volumes_Å3": {"Co": 11.9, "Fe": 10.7, "Ga": 12.0}}, "structure": {"cell": {"a": 2.889, "c": 5.583}, "sites": [["Co", "2g", 0, 0, 0.2432], ["Fe", "1c", 0.5, 0.5, 0], ["Ga", "1d", 0.5, 0.5, 0.5]], "relaxed_in": "r²SCAN", "starting_structure": "a calculated one from the Open Quantum Materials Database"}, "ground_state": {"method": "r²SCAN", "program": "our DFT code", "energy_above_hull_meV_per_atom": 43, "magnetic_order": "antiferromagnetic"}, "notes_on_the_results": {"notes": ["The remaining notes are on the crystal's structure and ground state.", "The crystal lies 43 meV per atom above another structure of this formula, a measured one (COD 1524168) in space group Fm-3m."]}, "run_times": {"this_property": ["Our DFT code, r²SCAN single point with Bader charges (8 atoms, 2,312 k-points, spin-polarised): 35 s on 16 vCPUs (AMD EPYC)."]}}